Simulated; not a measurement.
{"formula": "Cs2Cu3CoF12", "space_group": "P1", "property": "orbital make-up of the electronic states", "method": {"name": "r²SCAN+U (U = 3 eV on Cu and 2.3 eV on Co), with Löwdin's projections of the states", "program": "our DFT code", "known_error": "In our tests on eleven compounds of Cr to Ni, VASP's U, which acts on other orbitals than our DFT code's, gave the d states 1 to 9 points more of the valence edge, in one made the lowest empty state another band's, and moved the d states' centre up by up to 0.4 eV and the anion's p down by up to 0.6 in the five where those were compared, while another choice of orbitals often changes a share by 10 to 60% of itself."}, "notes": ["Our DFT code projects the states on free atoms' orbitals, made orthogonal by Löwdin's method, and our own script averages over energy, so counts and shares are approximate.", "A shell's centre is the mean energy of the middle 80% of its filled states, over all its element's atoms, and its marks are the means around their 10% and 90% points. Its count includes its share of the bonds, so a formally empty shell has one too.", "What a shell has below the lowest energy that is counted, as in the 2s bands of N, O and F, is left out, so its count can be short.", "Energies are from the valence-band top, and states are counted down to −12 eV, or −17 for Cs 5p. A shell may have gaps between its marks, so its centre is a mean and needn't be a level. Weight in a distant band can pull a mark far out, and the centre too.", "The U lowers the filled states of the shell that it acts on and raises the empty ones, so these figures depend on its size.", "The shares of the highest filled and the lowest empty state are means over any states that are degenerate with them. Those within 0.3 eV can differ, since a flatter band nearby can outweigh that state.", "The rest of the states lies in shells that aren't named, such as most elements' outer s, or in no orbital, as between the atoms. Most metals' empty p shells aren't projected on, so their neighbours' counts and shares take in part of that weight.", "The empty d shell of Cs isn't projected on, so the other atoms' shares take in part of that weight.", "These states are calculated without spin–orbit coupling, which would split Cs 5p.", "The remaining notes are on the crystal's structure and ground state.", "The crystal's structure is within 0.1 Å of space group P-1.", "In our tests on five chlorides and bromides, the gap in r²SCAN with a U was up to 1.5 eV too narrow. We have tested no fluoride, whose gap may be several eV too narrow.", "r²SCAN+U can choose the wrong magnetic order, or give one to a crystal that really has none.", "Where Cu is beyond divalent, the gap and the moments can be false: r²SCAN with a U gave both to LaCuO₃, whose films are paramagnetic metals (Wang et al., arXiv:2504.07369, 2025).", "With a U, an order of the d orbitals can distort a crystal far more than it really does."], "caution": "The crystal's structure or ground state is in some doubt; see the notes after the results.", "values": {"filled_shells": {"Cs 5p": {"electrons_per_atom": 6.0, "centre_eV": -5.96, "lower_mark_eV": -6.3, "upper_mark_eV": -5.0}, "Cu 3d": {"electrons_per_atom": 8.9, "centre_eV": -3.95, "lower_mark_eV": -6.7, "upper_mark_eV": -1.3}, "Co 3d": {"electrons_per_atom": 6.6, "centre_eV": -5.51, "lower_mark_eV": -7.7, "upper_mark_eV": -1.8}, "F 2p": {"electrons_per_atom": 5.7, "centre_eV": -3.3, "lower_mark_eV": -5.8, "upper_mark_eV": -1.7}}, "shares_within_0.3_eV_of_the_valence_band_top_percent": {"Cu 3d": 59, "F 2p": 37, "the rest": 3}, "shares_within_0.3_eV_of_the_conduction_band_bottom_percent": {"Cu 3d": 59, "F 2p": 36, "Co 3d": 2, "the rest": 3}, "shares_of_the_highest_filled_state_percent": {"Cu 3d": 59, "F 2p": 39, "the rest": 2}, "shares_of_the_lowest_empty_state_percent": {"Cu 3d": 64, "F 2p": 33, "the rest": 3}}, "structure": {"cell": {"a": 7.133, "b": 7.236, "c": 7.245, "alpha": 91.53, "beta": 118.93, "gamma": 118.38}, "sites": [["Cs", "1a", 0, 0, 0], ["Cs", "1a", 0.4902, 0.2357, 0.7321], ["Cu", "1a", 0.2438, 0.6175, 0.3646], ["Cu", "1a", 0.7429, 0.618, 0.3646], ["Cu", "1a", 0.7438, 0.1171, 0.365], ["Co", "1a", 0.2434, 0.6174, 0.8643], ["F", "1a", 0.0211, 0.7017, 0.7199], ["F", "1a", 0.1139, 0.5408, 0.054], ["F", "1a", 0.374, 0.6943, 0.6757], ["F", "1a", 0.4665, 0.5335, 0.0101], ["F", "1a", 0.4922, 0.9552, 0.4222], ["F", "1a", 0.4985, 0.5441, 0.4341], ["F", "1a", 0.5131, 0.9285, 0.0601], ["F", "1a", 0.6148, 0.299, 0.2819], ["F", "1a", 0.8784, 0.9388, 0.4525], ["F", "1a", 0.9747, 0.3061, 0.6702], ["F", "1a", 0.9879, 0.6881, 0.2969], ["F", "1a", 0.9943, 0.2795, 0.3066]], "relaxed_in": "r²SCAN+U (U = 3 eV on Cu and 2.3 eV on Co)", "starting_structure": "a calculated one from the Alexandria database"}, "ground_state": {"method": "r²SCAN+U", "program": "our DFT code", "energy_above_hull_meV_per_atom": 0, "magnetic_order": "antiferromagnetic"}, "notes_on_the_results": {"notes": ["The highest energy at which Cs 5p holds most of the states is −5.78 eV, with no empty range between that and the next filled states.", "The remaining notes are on the crystal's structure and ground state.", "The crystal's relaxation began in space group R-3m with 18 atoms in the primitive cell, and didn't keep that symmetry.", "The electrons with a U may settle in several states, and this is the lowest that a search found in this cell."]}, "run_times": {"this_property": ["Our DFT code, r²SCAN+U single point with density of states (36 atoms, 75 k-points, 405-point k-mesh for the density of states, spin-polarised): 22 min on 16 vCPUs (Intel Xeon)."]}}